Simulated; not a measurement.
{"formula": "Hf2RhIn", "space_group": "P4/mmm", "property": "Bader charges", "method": {"name": "r²SCAN, with Bader's analysis of the density", "program": "our DFT code", "known_error": "In our tests on over 100 crystals, our DFT code's and VASP's mean charges of an element differed by 0.01 e in the median, and by about 0.3 e at most, in perchlorates, where our DFT code's match a calculation with all the electrons."}, "notes": ["A Bader charge is not an oxidation state: in a salt it's usually smaller, and in an alloy it also counts how the atoms share the space.", "Our own script averages the atoms' charges, and gives any maximum of the density on a bond between two like atoms of a non-metal or metalloid to those atoms.", "Electrons between the atoms, as in an electride, count as an atom's unless the density has a maximum there.", "The values leave out spin–orbit coupling."], "caution": "The crystal's structure or ground state is in some doubt; see the notes after the results.", "structure": {"cell": {"a": 3.057, "c": 8.271}, "sites": [["Hf", "2g", 0, 0, 0.2179], ["Rh", "1c", 0.5, 0.5, 0], ["In", "1d", 0.5, 0.5, 0.5]], "relaxed_in": "r²SCAN", "starting_structure": "a calculated one from the Alexandria database"}, "values": {"mean_charges_e": {"Hf": 1.2, "Rh": -1.58, "In": -0.82}, "mean_basin_volumes_Å3": {"Hf": 15.8, "Rh": 21.0, "In": 24.8}}, "ground_state": {"method": "r²SCAN", "program": "our DFT code", "energy_above_hull_meV_per_atom": 104, "magnetic_order": "antiferromagnetic"}, "notes_on_the_results": {"notes": ["The remaining notes are on the crystal's structure and ground state.", "DFT often gives a metal weak moments that the real one lacks, so this one's may not be real."]}, "run_times": {"this_property": ["Our DFT code, r²SCAN single point with Bader charges (8 atoms, 1,350 k-points, spin-polarised): 3.2 min on 16 vCPUs (Intel Xeon)."]}}